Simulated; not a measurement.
{"formula": "GdRh", "space_group": "Pm-3m", "property": "relaxed structure and ground state", "method": {"name": "r²SCAN0", "program": "dft", "in_general": "The crystal is relaxed with density functional theory in a plane-wave PAW code, using r²SCAN0, a hybrid of r²SCAN with a quarter of exact exchange, with spin. DFT starts from a learned potential's guess (PET-MAD or PET-OMat) where that lies near the starting structure, and from the starting structure too where the guess goes far. A few collinear magnetic orders are tried wherever a moment survives, and the relaxation keeps the starting symmetry unless such an order lowers it. All this is at 0 K, for perfectly ordered crystals, without zero-point energy, spin–orbit coupling, a Hubbard U or long-range dispersion forces. Here r²SCAN relaxes each crystal first and searches its magnetic orders. r²SCAN0 then relaxes it again on a coarser k-mesh, and its energy is corrected to the usual mesh by the change that r²SCAN shows between the two. In HSE06, where we tested it, that leaves an error of about 2 meV per atom in an insulator, and up to 20 in a metal. Where both functionals give a crystal no moments and a gap of over 0.15 eV, and r²SCAN shows that the coarser mesh displaces its structure, that is corrected in the same way.", "caveats": ["In a magnetic alloy or element, r²SCAN0 has several states of the d orbitals, and one of lower symmetry may lie below this one. In our tests in HSE06 one did in four of eight such metals, by 0.04 to 0.21 eV per atom."]}, "notes": ["In a magnetic alloy or element, r²SCAN0 has several states of the d orbitals, and one of lower symmetry may lie below this one. In our tests in HSE06 one did in four of eight such metals, by 0.04 to 0.21 eV per atom.", "r²SCAN0 began from r²SCAN's result, and ran on a coarser k-mesh. Its energy is corrected to the usual mesh by the change that r²SCAN shows between the two, which in a metal leaves it uncertain by 5 to 20 meV per atom."], "values": {"volume_Å3_per_atom": 20.84, "density_g_per_cm3": 10.37, "formation_energy_eV_per_atom": -0.973, "band_gap_eV": 0.0, "magnetic_order": "ferrimagnetic", "net_spin_moment_μB_per_formula_unit": 6.87, "largest_atomic_spin_moment_μB": 7.23}, "structure": {"cell": {"a": 3.467}, "sites": [["Gd", "1a", 0, 0, 0], ["Rh", "1b", 0.5, 0.5, 0.5]], "relaxed_in": "r²SCAN0", "starting_structure": "a measured one from the Crystallography Open Database", "before_relaxation": {"space_group": "Pm-3m", "cell": {"a": 3.435}, "sites": [["Gd", "1a", 0, 0, 0], ["Rh", "1b", 0.5, 0.5, 0.5]]}}, "measured": ["Measured at an unlisted temperature: a = 3.435 Å (Zeitschrift für Metallkunde 64, 197, 1973; COD 1523669). The relaxed volume is 2.8% larger."], "notes_on_the_results": {"notes": ["Relaxed GdRh: space group Pm-3m, 2 atoms in the primitive cell, 20.84 Å³ per atom, 10.37 g/cm³", "Neighbours: Gd has 8 Rh at 3.00 Å and 6 Gd at 3.47 Å. Rh has 8 Gd at 3.00 Å and 6 Rh at 3.47 Å.", "Formation energy: −0.973 eV per atom, from hcp Gd (space group P6_3/mmc, antiferromagnetic in the lowest state that our search found in r²SCAN0, unlike the real metal) and fcc Rh (space group Fm-3m).", "Magnetism: ferrimagnetic, with a net moment of 6.87 μB per formula unit (μ₀M = 1.920 T). Spins are opposed in all of the Gd–Rh pairs at 3.00 Å and in none of the Gd–Gd pairs at 3.47 Å. The moments within atomic spheres, whose radii are about 0.4 of each atom's shortest bond and so grow with it, are Gd 7.23, Rh −0.82 μB. This order is the lowest that a search in r²SCAN found from ten collinear starts. In r²SCAN itself, the best order with opposed spins lies 12.2 meV per Gd above parallel spins.", "r²SCAN had relaxed the crystal to 20.48 Å³ per atom.", "Band gap (r²SCAN0): none, so it is a metal."]}, "run_times": {"this_calculation": ["r²SCAN single point, 14 runs (spin-polarised): from 3 s (2 atoms, 256 k-points) to 83 s (8 atoms, 432 k-points, light settings) on 4 vCPUs (AMD EPYC), summing to 6.4 min.", "r²SCAN single point (8 atoms, 432 k-points, spin-polarised, light settings): 44 s on 16 vCPUs (Intel Xeon).", "r²SCAN relaxation, 2 runs (2 atoms, spin-polarised): 17 s (2,000 k-points, 4 steps) and 22 s (5,324 k-points, 2 steps) on 4 vCPUs (AMD EPYC).", "r²SCAN relaxation (4 atoms, 2,662 k-points, spin-polarised, 6 steps): 56 s on 16 vCPUs (AMD EPYC).", "r²SCAN0 single point, 4 runs (spin-polarised): from 84 s (2 atoms, 1,024 k-points) to 11 min (4 atoms, 512 k-points) on 16 vCPUs, summing to 23 min.", "PBEsol+U single point, 4 runs (spin-polarised): from 2 s (2 atoms, 54 k-points) to 3 s (4 atoms, 45 k-points) on 4 vCPUs (AMD EPYC), summing to 9 s.", "PBEsol+U search for the lowest filling of the orbitals, 2 runs (spin-polarised, light settings): 1 s (2 atoms, 54 k-points) and 2 s (4 atoms, 45 k-points) on 4 vCPUs (AMD EPYC).", "r²SCAN0 relaxation (2 atoms, 1,024 k-points, spin-polarised, 5 steps): 3.8 min on 16 vCPUs (AMD EPYC).", "Together these used 8.1 vCPU-hours."]}}